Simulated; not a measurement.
{"formula": "LiBa2AgP2", "space_group": "P-6m2", "property": "spin–orbit splittings at the band edges", "method": {"name": "r²SCAN with spin–orbit coupling", "program": "dft", "known_error": "In our tests on 11 semiconductors with no atom heavier than tellurium, r²SCAN's split-off energies were typically 5% under the measured ones (in Carrier and Wei, arXiv:cond-mat/0403409), while its gaps are usually too narrow, and its spin splittings have had only one test against measurement (Sakano et al., arXiv:1205.3005)."}, "notes": ["The bands, and so the gap, were made self-consistent with spin–orbit coupling, with no atom moved.", "Coordinates of k are in the reciprocal axes of the conventional cell."], "caution": "The crystal's structure or ground state is in some doubt; see the notes after the results.", "structure": {"cell": {"a": 4.489, "c": 8.775}, "sites": [["Li", "1a", 0, 0, 0], ["Ba", "2h", "1/3", "2/3", 0.2485], ["Ag", "1f", "2/3", "1/3", 0.5], ["P", "1b", 0, 0, 0.5], ["P", "1e", "2/3", "1/3", 0]], "relaxed_in": "r²SCAN+rVV10", "starting_structure": "a calculated one from the Open Quantum Materials Database"}, "values": {"r²SCAN_gap_without_the_coupling_eV": 0.8, "r²SCAN_gap_with_the_coupling_eV": 0.79, "valence_top_at": "Γ", "conduction_bottom_at": "near k = (0.5, 0, 0.04)", "valence_spin_splitting_meV": 0, "valence_spin_splitting_coefficient_α_eV_Å": "under 0.05", "conduction_spin_splitting_meV": 7, "conduction_spin_splitting_coefficient_α_eV_Å": 0.14}, "ground_state": {"method": "r²SCAN+rVV10", "program": "dft", "energy_above_hull_meV_per_atom": 1, "magnetic_order": "none"}, "notes_on_the_results": {"notes": ["Without the coupling, neither edge is a threefold level that lies clear of the other bands, so no split-off energy is given.", "Spins at the valence edge: the band's two branches lie within 1 meV of each other. Near Γ they have no splitting that is linear in k, or one with a coefficient under 0.05 eV Å. The fit gives about 0.006, which is too small to be resolved here.", "Spins at the conduction edge: the band's two branches lie 7.0 meV apart. The edge lies 0.030 Å⁻¹ from M, where time reversal makes them meet, and 1.5 meV lower than the band there. Near M they part by 2αk, with a linear coefficient α of 0.14 eV Å across [2 1 0] and next to nothing along it. The spins circle round the point at right angles to k, in Rashba's pattern. Their component along any one axis makes up at most 56% of their squared length, with each direction of k weighted by its splitting squared. Rashba's pattern makes up 100% of the spins' squared length, with the same weights.", "The remaining notes are on the crystal's structure and ground state.", "At its size, the gap in r²SCAN+rVV10 is typically 20 to 40% too narrow, by our tests, and can be under half the real one."]}, "run_times": {"this_property": ["r²SCAN single point, 2 runs (6 atoms): 7 s (75 k-points) and 11 s (405 k-points) on 4 vCPUs (Intel Xeon).", "r²SCAN single point with band energies, 2 runs (6 atoms, 196 k-points): 9 s (bands at 8 k-points) and 20 s (bands at 77 k-points) on 4 vCPUs (Intel Xeon).", "r²SCAN+SOC single point with band energies (6 atoms, 108 k-points, with a search for the band edges over many further k-points): 15 s on 16 vCPUs (Intel Xeon).", "Together these used 7.1 vCPU-minutes."]}}